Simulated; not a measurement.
{"formula": "CaFeSi", "space_group": "P4/nmm", "property": "electric field gradients and quadrupole couplings", "method": {"name": "r²SCAN", "program": "dft", "known_error": "In our tests on 74 crystals, none a known magnet or with a U, 83 quadrupole couplings lay typically 10% from the measured ones, but small ones can be far off, and in four salts with nearly degenerate d orbitals Fe's Mössbauer splittings were mostly 1.6 to 3 times too large."}, "notes": ["The gradients are for atoms at rest. Vzz is the tensor's principal value of largest size. A coupling is the size of eQVzz/h, for the isotope's tabulated quadrupole moment Q (Stone, IAEA, INDC(NDS)-0833, 2021).", "The gradients are those of the magnetic state, whose order, uneven filling of the orbitals or slight distortion can give a site a gradient or an asymmetry that the structure's symmetry forbids. Where it makes a site's atoms differ, the largest is given. An NQR line leaves out the hyperfine field of that order, which would split it.", "The remaining notes are on the crystal's structure and ground state.", "r²SCAN puts the magnetic metals Cr, Fe and Co too low in energy beside many of their compounds, so one that has been made can seem unstable, most of all where that element is among its competing phases.", "r²SCAN can give a metal moments that are too large, or that the real one lacks, and can choose the wrong order."], "caution": "Some of these results are doubtful; see the notes after them.", "structure": {"origin_choice": 2, "cell": {"a": 4.133, "c": 6.747}, "sites": [["Ca", "2c", 0.25, 0.25, 0.3273], ["Fe", "2a", 0.75, 0.25, 0], ["Si", "2c", 0.25, 0.25, 0.8124]], "relaxed_in": "r²SCAN", "starting_structure": "a calculated one, made by putting other elements into a structure from the Materials Project or the Crystallography Open Database and relaxing it with the learned potential PET-OMat"}, "values": {"sites": {"Ca": {"Vzz_1e21_V_per_m2": 0.19, "asymmetry": 0.24, "Vzz_axis": "along c (towards a neighbouring Si)", "isotope": "43Ca", "quadrupole_coupling_size_MHz": 0.186, "highest_NQR_line_MHz": 0.04}, "Fe": {"Vzz_1e21_V_per_m2": 1.31, "asymmetry": 0.72}, "Si": {"Vzz_1e21_V_per_m2": 0.9, "asymmetry": 0.59}}}, "ground_state": {"method": "r²SCAN", "program": "dft", "energy_above_hull_meV_per_atom": 50, "magnetic_order": "antiferromagnetic"}, "notes_on_the_results": {"notes": ["At Fe and Si, a coarser mesh of k-points may change the gradient by up to a quarter, or by 0.04 × 10²¹ V/m² where it is small.", "The remaining notes are on the crystal's structure and ground state.", "In its magnetic order, a distortion strains the crystal by up to 1.4%, which is averaged out in the structure that is given."]}, "run_times": {"this_property": ["r²SCAN single point with electric field gradients, 2 runs (12 atoms, spin-polarised): 37 s (432 k-points) and 77 s (864 k-points) on 16 vCPUs."]}}